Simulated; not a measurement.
{"formula": "CrPd6Au5", "space_group": "Immm", "property": "Mössbauer parameters", "of": {"nucleus": "197Au"}, "method": {"name": "r²SCAN", "program": "dft", "known_error": "Those of linear gold(I) were 11 to 38% too small, and those of square-planar gold(III) up to 1.9 mm/s off, most of all where the measured one is near zero. These runs use the DFT code's usual PAW data, as the ground state did."}, "notes": ["The hyperfine field rests on the calculated magnetic order, leaves out its orbital and dipolar parts, which can be as large, and isn't given as a value. It has hardly been tested at this nucleus, and may be several times off.", "Spin–orbit coupling is left out, which can move the gradients at and beside Au. In our tests it moved some heavy elements' by next to nothing, and Bi's in Bi₂Se₃ by over half.", "The gradients are those of the magnetic state, whose order, uneven filling of the orbitals or slight distortion can give a site a gradient or an asymmetry that the structure's symmetry forbids.", "Where the asymmetry is near 1, the signs and Vzz's axis say little.", "The remaining notes are on the crystal's structure and ground state.", "r²SCAN puts the magnetic metals Cr, Fe and Co too low in energy beside many of their compounds, so one that has been made can seem unstable, most of all where that element is among its competing phases.", "r²SCAN can give a metal moments that are too large, or that the real one lacks, and can choose the wrong order."], "values": {"sites": {"Au1": {"isomer_shift_mm_per_s": null, "quadrupole_splitting_mm_per_s": 0.26, "Vzz_1e21_V_per_m2": 2.18, "asymmetry": 0.87, "Vzz_axis": "along a", "contact_hyperfine_field_T": null}, "Au2": {"isomer_shift_mm_per_s": null, "quadrupole_splitting_mm_per_s": -0.14, "Vzz_1e21_V_per_m2": -1.31, "asymmetry": 0.28, "Vzz_axis": "along b", "contact_hyperfine_field_T": null}, "Au3": {"isomer_shift_mm_per_s": null, "quadrupole_splitting_mm_per_s": -0.57, "Vzz_1e21_V_per_m2": -5.32, "asymmetry": 0.32, "Vzz_axis": "along b", "contact_hyperfine_field_T": null}}}, "structure": {"cell": {"a": 4.019, "b": 7.869, "c": 12.088}, "sites": [["Cr", "2a", 0, 0, 0], ["Pd", "4h", 0, 0.2559, 0.5], ["Pd", "8l", 0, 0.2469, 0.1651], ["Au", "2d", 0.5, 0, 0.5], ["Au", "4i", 0, 0, 0.3338], ["Au", "4j", 0.5, 0, 0.164]], "relaxed_in": "r²SCAN", "starting_structure": "a guess, made by putting other elements into another crystal's structure, and relaxing or resizing it with learned potentials"}, "ground_state": {"method": "r²SCAN", "program": "dft", "energy_above_hull_meV_per_atom": 9, "magnetic_order": "antiferromagnetic"}, "notes_on_the_results": {"notes": ["The parameters are for atoms at rest. Velocities are for the γ ray of 77.3 keV. The splitting has the sign of eQVzz, for the ground level's tabulated quadrupole moment Q of +547 mb (Stone, IAEA, INDC(NDS)-0833, 2021). A site's number counts its element's sites in the structure's order.", "At Au1 the isomer shift comes out as +0.47 mm/s.", "At Au1 the calculation gives a contact hyperfine field of zero.", "At Au2 the isomer shift comes out as +0.40 mm/s.", "At Au2 the calculation gives a contact hyperfine field of size 0.7 T.", "At Au3 the isomer shift comes out as +1.42 mm/s.", "At Au3 the calculation gives a contact hyperfine field of zero.", "By Löwdin's projections in the DFT code, Au1's d orbitals hold 9.74 electrons, and dxy + dx²−y² − (dxz + dyz)/2 − dz² is 0.00, with z along the axis of Vzz; Au2's d orbitals hold 9.73 electrons, and dxy + dx²−y² − (dxz + dyz)/2 − dz² is 0.00, with z along the axis of Vzz; Au3's d orbitals hold 9.71 electrons, and dxy + dx²−y² − (dxz + dyz)/2 − dz² is −0.02, with z along the axis of Vzz. These counts move charge from anions to cations, so they compare only between sites with like neighbours, and to about 0.03 electron. A positive imbalance makes Vzz more positive, but uneven p orbitals, which aren't counted, often outweigh it.", "The isomer shift is against a source in Pt, from the density at the nucleus by a straight line that is fitted to the measured shifts of 12 sites. It misses those by nearly a fifth of their range, so the shift isn't given as a value."]}, "run_times": {"this_property": ["r²SCAN single point with electric field gradients (24 atoms, 576 k-points, spin-polarised): 14 min on 16 vCPUs (Intel Xeon).", "r²SCAN single point with electric field gradients on a coarser k-mesh as a check (24 atoms, 240 k-points, spin-polarised): 6.4 min on 16 vCPUs (Intel Xeon).", "r²SCAN single point (24 atoms, 288 k-points, spin-polarised): 5.3 min on 16 vCPUs (Intel Xeon).", "Together these used 6.7 vCPU-hours."]}}